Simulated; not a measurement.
{"formula": "ZrNb3O6", "space_group": "R-3", "property": "surface energy and band edges", "of": {"face": "(2 1 -3 4)", "termination": "ZrNb3O6, with ZrNb3O6 at 2.16 Å beneath it as cut"}, "method": {"name": "r²SCAN on a slab, with HSE06 for the band edges that are marked so", "program": "dft", "known_error": "In our tests on ten faces, ionisation energies were on average 0.4 eV off in HSE06 and 0.8 in r²SCAN, and up to 1.1 and 1.7 too low (MgO), and seven faces' affinities 0.3 and 0.4 eV off on average, and up to 0.9 and 1.2; the surface energy is untested."}, "notes": ["The band edges given are the crystal's own.", "The surface stress is rough: in our test on one face of a metal, it went from 0.8 to 1.9 N/m with the mesh and the thickness.", "The slab is bare and stoichiometric. A learned potential (PET-OMat) chose its cut and starting positions, from which r²SCAN relaxed it, with its middle held. A reconstruction may have been missed.", "The remaining notes are on the crystal's structure and ground state.", "The gap in r²SCAN is typically 20 to 30% too narrow, by our tests."], "caution": "Some of these results are doubtful; see the notes after them.", "values": {"surface_energy_J_per_m2": 1.48, "ionisation_energy_eV": 4.01, "electron_affinity_eV": 2.79, "ionisation_energy_hse06_eV": 4.43, "electron_affinity_hse06_eV": 2.49, "work_function_eV": 2.92, "gap_at_face_eV": 0.0, "tensile_surface_stress_averaged_over_directions_N_per_m": 1.5, "outer_atoms_move_out_from_slab_middle_A": {"O": {"least": -0.1, "greatest": 0.41}, "Zr": {"least": -0.22, "greatest": -0.06}, "Nb": {"least": -0.46, "greatest": 0.02}}}, "structure": {"cell": {"a": 8.179, "c": 14.559}, "sites": [["Zr", "6c", 0, 0, 0.2232], ["Nb", "18f", 0.0217, 0.2094, 0.4224], ["O", "18f", 0.0219, 0.2042, 0.6722], ["O", "18f", 0.0799, 0.503, 0.8302]], "relaxed_in": "r²SCAN", "starting_structure": "a guess, made by putting other elements into another crystal's structure, and relaxing or resizing it with learned potentials", "slab": {"atoms": 160, "thickness_A": 17.3, "surface_cell": {"a": 6.77, "b": 19.5, "gamma": 80.8}}}, "ground_state": {"method": "r²SCAN", "program": "dft", "energy_above_hull_meV_per_atom": 0, "magnetic_order": "none"}, "notes_on_the_results": {"notes": ["The face has states of its own at the Fermi level. Moments or a larger reconstruction could open a gap and lower the energy.", "HSE06 was run on a mesh that is coarse for a slab with no gap, so its band edges are less sure.", "The cut breaks 7.7 Nb–O (2.04 to 2.31 Å), 6.1 Nb–Nb (2.79 to 2.82 Å) and 3.1 Zr–O (2.02 to 2.20 Å) bonds per nm², for the two new faces together.", "Another cut of this face gives 1.38 J/m²."]}, "run_times": {"this_property": ["The learned potential PET-OMat, first guess at the structure, which DFT may not use (20 atoms): 13 s on 4 vCPUs (AMD EPYC).", "The learned potential PET-OMat, screening and relaxations of candidate slabs, 4 runs: from 77 s (at most 128 atoms, 1 face) to 9.1 min (at most 128 atoms, 14 faces) on 16 vCPUs, summing to 17 min.", "r²SCAN relaxation in a fixed cell, 9 runs (cell with vacuum): from 20 s (40 atoms, 9 k-points, 6 steps) to 7.2 min (160 atoms, 12 k-points, 10 steps) on 16 vCPUs, summing to 16 min.", "r²SCAN single point, 12 runs: from 13 s (40 atoms, 9 k-points, cell with vacuum) to 5.8 min (160 atoms, 24 k-points, cell with vacuum) on 16 vCPUs (AMD EPYC), summing to 17 min.", "r²SCAN single point, 4 runs: from 20 s (20 atoms, 36 k-points) to 34 s (20 atoms, 72 k-points) on 4 vCPUs (AMD EPYC), summing to 1.9 min.", "r²SCAN single point with band energies, 3 runs (cell with vacuum): from 35 s (60 atoms, 9 k-points, bands at 20 k-points) to 3.3 min (160 atoms, 6 k-points, bands at 11 k-points) on 16 vCPUs (AMD EPYC), summing to 5.3 min.", "r²SCAN single point with band energies, 2 runs (20 atoms, bands at 1 k-point): 12 s (3×3×3 k-mesh) and 19 s (4×4×4 k-mesh) on 4 vCPUs (AMD EPYC).", "HSE06 single point with band energies (20 atoms, 4×4×4 k-mesh, bands at 1 k-point): 36 s on 16 vCPUs (AMD EPYC).", "HSE06 single point, 2 runs (4 k-points, cell with vacuum): 5.9 min (40 atoms) and 28 min (60 atoms) on 16 vCPUs (AMD EPYC).", "HSE06 single point, 2 runs (100 atoms, cell with vacuum): 21 min (2 k-points) and 2.0 h (6 k-points) on 32 vCPUs (AMD EPYC).", "Together these used 98 vCPU-hours.", "These runs were for 4 cuts of its faces together."]}}